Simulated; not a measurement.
{"material": "amorphous SiO₂/largely crystalline HfO₂ with an oxide layer of 75% Te and 25% Sr", "family": "dipole layers between amorphous silica and largely crystalline hafnia", "design": {"dopant": "Sr", "codopant": "Te", "share": 75}, "added_cations_1e14_per_cm2": {"Sr": 1.81, "Te": 5.44}, "method": "Learned potentials made this structure. NEP89 quenched the two films, and PET-MAD relaxed them, and then, with every mass set to 25 u, melted the middle of the stack at 5000 K, held it at 3200 K for 4.5 ps, cooled it to 1400 K in 9 ps and then to 100 K, and relaxed it. r²SCAN at 500 eV (PAW, Γ point, dipole correction) then relaxed it for up to 12 steps, towards 0.12 eV/Å. Atoms tagged 0 stayed where the potentials put them, and those tagged 2 moved as one body. The undoped stacks' and crystalline oxides' values were calculated beforehand in the DFT code, with the same PAW files. A threshold shift is the vacuum step of a blank, which is the same stack with a layer of HfO₂, less this stack's.", "check_against_measurements": "This method missed its check: for six elements, differences between mean shifts were 0.32 V off, where 0.25 was allowed and predicting no change gives 0.44. That supports a large change's direction, and not its size. The other quantities are unchecked. Measured with Sr alone, in other stacks: the most negative of five caps of unknown dose (Kirsch et al., Applied Physics Letters, 2008), whose shifts were 0.25 to 0.6 V in size (Sivasubramani et al., VLSI Symposium 2007). No measured shift was compared for Te.", "limits": "There is no silicon channel, gate metal or fixed charge, and the layer was put at the interface by hand. The potentials have no explicit long-range electrostatics. PET-MAD's energies favour large dipoles more than r²SCAN's do, so it probably exaggerates differences between layers. The slab's free faces can set its gap. The melt's height is fixed by an assumed volume for each oxide, which the added thickness mostly repeats.", "note": "This is one small glass. Its step scatters from glass to glass by 0.6 to 1.2 V, depending on the layer, so only the mean of many is a prediction. A state's shares are as the DFT code divides it among the atoms, and another division would give other shares.", "zero_of_the_shifts": "The blank only adds HfO₂ to HfO₂, which should shift nothing, yet its vacuum step lies 0.26 ± 0.05 V from that of the stack with no layer, for an unknown cause. So the zero of these shifts is unsure by about that much, and those from the blank were mostly more negative than the measured ones.", "threshold_shift_of_all_cells_V": {"mean": -0.873, "standard_error": 0.079, "cells": 127, "mean_from_the_stack_with_no_layer": -0.61}, "r2SCAN": {"vacuum_step_hafnia_less_silica_eV": -1.15, "slab_gap_eV": 3.624, "highest_filled_state_shares": {"O": 0.75, "Si": 0.03, "Hf": 0.0, "Sr": 0.0, "Te": 0.22}, "lowest_empty_state_shares": {"O": 0.42, "Si": 0.0, "Hf": 0.07, "Sr": 0.0, "Te": 0.5}, "threshold_shift_V": -0.267, "largest_force_left_eV_per_angstrom": 0.919, "dopants": {"Sr": {"effective_coordination_number": 5.97, "oxygen_bond_angstrom": 2.556, "share_of_its_oxygens_on_Si": 0.21, "share_of_its_oxygens_on_Hf": 0.79}, "Te": {"effective_coordination_number": 3.41, "oxygen_bond_angstrom": 1.932, "share_of_its_oxygens_on_Si": 0.47, "share_of_its_oxygens_on_Hf": 0.32}}, "Si_O_Si_bridges": 42, "oxygens_on_one_Si": 12, "O_O_bonds": 0}, "structure_from_the_learned_potentials": {"cell_angstrom": [10.5, 10.5, 30.0], "elements": "O O O O O O Si O O O O O Si Si O O Si O O Si O O Si Si O O O Si O Si Si O O O O O Si O O O Si O O Si Si Si O Si Si Si Si Si O O Si Si O O O O O Si O O Si O O O O O O O Hf O Hf Hf O Hf Hf Hf O Hf O O O O O O O Hf Hf O Hf Hf O O O O Hf O O O Hf O O O O Hf O O O O O Hf O O O Hf Hf Hf O Hf O O O Hf Hf O O O O O O O O O O Hf Hf O O O Hf O O O Sr Te O O O Te O O O O O O O Te O O Te Te Sr Te", "tags": "1101110100001111010000111111010101100110101000101111100111111001100000012111212122221221212121112122112121121112211121111222212211221222212111221111111111111111111111", "positions_angstrom": [[2.595, 7.908, 14.22], [4.242, 4.006, 13.079], [5.738, 10.232, 6.349], [4.267, 9.496, 12.778], [1.67, 7.733, 16.644], [4.293, 0.914, 10.927], [6.43, 6.566, 7.577], [2.429, 7.793, 11.688], [1.25, 0.537, 7.462], [0.655, 1.933, 5.342], [3.642, 8.702, 6.787], [6.142, 5.999, 9.099], [5.266, 4.566, 11.982], [5.139, 6.867, 10.063], [10.05, 1.349, 9.157], [6.115, 0.807, 12.929], [0.728, 7.141, 7.978], [2.329, 2.02, 9.37], [9.621, 7.134, 5.431], [8.644, 1.46, 8.316], [10.139, 5.967, 7.735], [3.02, 0.403, 5.669], [2.83, 8.774, 12.919], [7.655, 0.721, 12.443], [7.21, 7.633, 12.996], [7.957, 2.02, 11.552], [0.272, 6.202, 11.736], [3.018, 7.642, 15.748], [0.461, 9.756, 5.236], [4.584, 0.575, 12.516], [0.999, 1.764, 8.499], [4.669, 5.862, 11.226], [2.16, 6.698, 7.326], [1.041, 7.234, 9.527], [5.837, 3.472, 10.911], [4.944, 6.432, 6.863], [1.363, 0.512, 5.845], [7.691, 2.56, 9.089], [7.745, 9.866, 11.527], [7.773, 0.113, 8.09], [3.29, 0.717, 9.659], [8.379, 9.39, 5.92], [7.13, 2.888, 16.051], [7.14, 9.61, 6.977], [4.124, 10.233, 6.726], [3.674, 7.267, 7.498], [4.83, 4.649, 17.506], [10.28, 2.947, 6.326], [0.943, 7.551, 11.08], [7.229, 8.345, 11.522], [1.033, 10.293, 11.473], [7.414, 3.179, 10.565], [3.58, 6.124, 15.708], [0.056, 8.493, 7.383], [9.87, 8.713, 5.93], [3.369, 3.024, 14.001], [0.111, 8.948, 11.281], [1.783, 10.026, 12.9], [6.55, 5.045, 12.882], [10.116, 3.627, 12.515], [1.756, 9.288, 20.773], [9.252, 5.818, 6.379], [8.962, 2.128, 6.864], [5.836, 8.196, 10.696], [3.542, 4.764, 16.555], [9.746, 4.379, 5.735], [3.961, 7.389, 9.093], [6.796, 8.162, 7.64], [7.65, 5.815, 6.785], [4.055, 0.388, 8.22], [0.745, 3.134, 7.642], [2.113, 10.204, 10.224], [5.248, 6.561, 23.234], [0.063, 1.496, 19.174], [6.962, 2.874, 20.59], [8.766, 5.388, 19.297], [5.247, 2.677, 24.707], [7.028, 8.1, 20.67], [3.497, 3.973, 24.337], [1.834, 0.294, 19.332], [1.748, 2.677, 24.709], [6.999, 9.224, 24.334], [10.498, 0.194, 22.948], [6.998, 2.723, 22.752], [2.284, 4.189, 11.288], [5.25, 7.929, 24.705], [5.247, 10.369, 24.759], [3.313, 1.663, 18.974], [3.496, 2.722, 22.752], [1.597, 5.492, 19.277], [3.498, 9.223, 24.334], [7.653, 9.641, 17.785], [6.995, 3.973, 24.337], [0.002, 2.904, 20.656], [3.719, 3.406, 15.586], [10.476, 4.158, 19.006], [3.498, 0.195, 22.945], [7.155, 1.59, 19.046], [8.746, 6.559, 23.235], [0.001, 7.974, 22.748], [1.743, 1.498, 21.11], [8.771, 1.536, 21.053], [10.498, 9.221, 24.336], [9.38, 0.81, 16.95], [3.499, 5.446, 22.948], [8.238, 7.205, 10.845], [5.362, 9.067, 19.994], [1.747, 6.559, 23.232], [0.053, 9.426, 18.848], [2.192, 4.638, 17.449], [7.022, 4.302, 19.072], [8.748, 7.928, 24.706], [8.747, 10.37, 24.764], [5.457, 5.714, 19.139], [5.284, 1.645, 21.167], [8.832, 6.81, 21.12], [10.499, 2.721, 22.755], [8.758, 0.414, 19.177], [10.471, 8.137, 20.592], [3.566, 2.706, 20.681], [9.437, 9.006, 15.642], [5.249, 1.31, 23.234], [3.499, 7.972, 22.75], [1.747, 5.119, 24.76], [5.247, 5.119, 24.761], [0.501, 9.279, 16.93], [1.748, 1.309, 23.236], [8.749, 2.678, 24.71], [3.163, 9.15, 18.798], [1.902, 4.015, 20.599], [8.744, 5.119, 24.763], [6.996, 5.445, 22.947], [1.656, 6.792, 21.071], [7.001, 7.974, 22.749], [1.747, 7.928, 24.704], [7.0, 0.197, 22.947], [1.749, 10.368, 24.762], [3.438, 7.986, 20.586], [10.497, 3.973, 24.338], [3.767, 1.508, 13.573], [5.289, 6.796, 21.096], [7.236, 6.814, 19.185], [8.75, 1.31, 23.238], [10.495, 5.445, 22.949], [8.239, 4.572, 10.814], [1.613, 0.335, 17.177], [0.653, 2.717, 17.025], [8.143, 4.352, 15.586], [8.625, 9.35, 20.496], [1.765, 3.14, 14.004], [8.814, 5.07, 17.175], [8.091, 10.28, 16.012], [8.676, 0.788, 13.69], [5.23, 7.384, 17.795], [10.473, 6.743, 19.096], [4.002, 8.882, 16.119], [8.763, 4.05, 20.855], [3.426, 6.387, 19.326], [0.377, 1.249, 11.698], [4.89, 9.185, 17.891], [9.734, 3.367, 15.118], [4.972, 4.056, 20.328], [0.081, 2.096, 13.557], [8.194, 5.939, 12.35], [5.391, 2.308, 17.507], [0.558, 4.373, 10.915]]}, "structure_after_r2SCAN": {"cell_angstrom": [10.5, 10.5, 30.0], "elements": "O O O O O O Si O O O O O Si Si O O Si O O Si O O Si Si O O O Si O Si Si O O O O O Si O O O Si O O Si Si Si O Si Si Si Si Si O O Si Si O O O O O Si O O Si O O O O O O O Hf O Hf Hf O Hf Hf Hf O Hf O O O O O O O Hf Hf O Hf Hf O O O O Hf O O O Hf O O O O Hf O O O O O Hf O O O Hf Hf Hf O Hf O O O Hf Hf O O O O O O O O O O Hf Hf O O O Hf O O O Sr Te O O O Te O O O O O O O Te O O Te Te Sr Te", "tags": "1101110100001111010000111111010101100110101000101111100111111001100000012111212122221221212121112122112121121112211121111222212211221222212111221111111111111111111111", "positions_angstrom": [[3.45, 7.584, 14.072], [4.315, 3.931, 13.12], [5.738, 10.232, 6.349], [4.479, 9.461, 12.557], [1.984, 7.524, 16.272], [4.44, 0.961, 10.832], [6.43, 6.566, 7.577], [2.596, 7.595, 11.66], [1.25, 0.537, 7.462], [0.655, 1.933, 5.342], [3.642, 8.702, 6.787], [6.142, 5.999, 9.099], [5.313, 4.524, 12.019], [5.142, 6.84, 10.07], [10.051, 1.352, 9.159], [6.241, 0.866, 12.881], [0.728, 7.141, 7.978], [2.306, 1.942, 9.41], [9.621, 7.134, 5.431], [8.644, 1.46, 8.316], [10.139, 5.967, 7.735], [3.02, 0.403, 5.669], [3.172, 8.551, 12.854], [7.78, 0.709, 12.387], [7.235, 7.575, 13.043], [8.091, 1.924, 11.4], [0.433, 6.009, 11.78], [3.466, 7.301, 15.661], [0.461, 9.756, 5.236], [4.735, 0.559, 12.4], [0.999, 1.764, 8.499], [4.705, 5.803, 11.227], [2.16, 6.698, 7.326], [1.046, 7.174, 9.534], [5.93, 3.449, 10.954], [4.944, 6.432, 6.863], [1.363, 0.512, 5.845], [7.708, 2.609, 9.039], [7.829, 9.783, 11.591], [7.773, 0.113, 8.09], [3.333, 0.683, 9.678], [8.379, 9.39, 5.92], [7.525, 2.002, 16.379], [7.14, 9.61, 6.977], [4.124, 10.233, 6.726], [3.674, 7.267, 7.498], [5.467, 4.255, 17.384], [10.28, 2.947, 6.326], [1.074, 7.368, 11.111], [7.282, 8.27, 11.564], [1.24, 10.071, 11.62], [7.489, 3.159, 10.555], [3.874, 5.75, 15.846], [0.056, 8.493, 7.383], [9.87, 8.713, 5.93], [3.494, 2.868, 14.026], [0.276, 8.766, 11.404], [2.002, 9.682, 13.033], [6.59, 5.02, 12.924], [10.209, 3.385, 12.72], [2.199, 8.582, 20.933], [9.252, 5.818, 6.379], [8.962, 2.128, 6.864], [5.909, 8.128, 10.697], [4.031, 4.352, 16.624], [9.746, 4.379, 5.735], [3.961, 7.389, 9.093], [6.796, 8.162, 7.64], [7.65, 5.815, 6.785], [4.055, 0.388, 8.22], [0.745, 3.134, 7.642], [2.294, 10.092, 10.344], [5.761, 5.84, 23.441], [0.509, 0.807, 19.385], [7.624, 2.037, 20.837], [9.249, 4.684, 19.578], [5.76, 1.956, 24.914], [7.487, 7.367, 20.863], [4.01, 3.252, 24.544], [2.259, -0.41, 19.474], [2.261, 1.956, 24.917], [7.512, 8.503, 24.542], [11.011, -0.527, 23.156], [7.51, 2.002, 22.96], [2.354, 3.904, 11.48], [5.763, 7.208, 24.912], [5.76, 9.648, 24.966], [3.809, 0.826, 19.214], [4.009, 2.001, 22.959], [2.149, 4.792, 19.556], [4.011, 8.502, 24.542], [8.151, 9.023, 17.853], [7.508, 3.252, 24.544], [0.555, 2.209, 20.857], [4.071, 3.077, 15.574], [11.008, 3.487, 19.213], [4.011, -0.526, 23.152], [7.667, 0.884, 19.199], [9.259, 5.838, 23.442], [0.514, 7.252, 22.956], [2.205, 0.767, 21.302], [9.208, 0.803, 21.247], [11.011, 8.5, 24.543], [9.84, 0.269, 17.134], [4.012, 4.725, 23.155], [8.312, 7.127, 10.918], [5.805, 8.37, 20.292], [2.26, 5.838, 23.44], [0.523, 8.72, 18.904], [2.804, 4.068, 17.679], [7.407, 3.649, 19.581], [9.261, 7.207, 24.913], [9.26, 9.649, 24.971], [5.882, 5.103, 19.235], [5.822, 1.096, 21.365], [9.323, 6.086, 21.319], [11.012, 2.0, 22.962], [9.254, -0.307, 19.326], [10.958, 7.426, 20.754], [4.0, 1.97, 20.86], [9.778, 8.751, 15.524], [5.762, 0.589, 23.441], [4.012, 7.251, 22.957], [2.26, 4.398, 24.967], [5.76, 4.398, 24.969], [0.817, 8.923, 16.932], [2.26, 0.588, 23.444], [9.262, 1.957, 24.917], [3.618, 8.484, 18.942], [2.337, 3.308, 20.907], [9.257, 4.398, 24.97], [7.509, 4.724, 23.154], [2.17, 6.084, 21.292], [7.514, 7.253, 22.956], [2.26, 7.206, 24.911], [7.513, -0.524, 23.154], [2.262, 9.647, 24.969], [3.939, 7.371, 20.786], [11.01, 3.252, 24.546], [3.812, 1.388, 13.434], [5.815, 6.018, 21.28], [7.739, 6.136, 19.343], [9.263, 0.589, 23.445], [11.008, 4.724, 23.156], [8.354, 4.504, 10.913], [2.03, -0.141, 17.338], [1.053, 2.271, 17.129], [8.288, 3.614, 15.928], [9.113, 8.61, 20.623], [1.9, 2.957, 14.25], [9.118, 4.175, 17.498], [8.434, 9.898, 16.178], [8.824, 0.867, 13.616], [5.751, 6.834, 17.93], [11.006, 6.018, 19.315], [4.484, 8.422, 16.274], [9.348, 3.324, 21.104], [3.911, 5.854, 19.483], [0.576, 1.02, 11.83], [5.321, 8.596, 18.039], [9.931, 2.877, 15.308], [4.925, 3.354, 19.861], [0.233, 1.806, 13.69], [8.233, 5.888, 12.433], [5.695, 1.857, 17.932], [0.63, 4.118, 11.122]]}, "run_times": ["melt and quench of 2 cells with the learned potential PET-MAD, 64 runs (166 atoms): 2,461 to 4,590 s each on 4 vCPUs (AMD EPYC, Intel Xeon).", "r²SCAN relaxation, 128 runs (166 atoms): 135 to 1,340 s each on 16 vCPUs (AMD EPYC, Intel Xeon).", "HSE06 single point, 3 runs (166 atoms): 553 to 999 s each on 16 vCPUs (AMD EPYC, Intel Xeon)."]}